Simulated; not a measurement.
{"formula": "NiAu2Zn5", "space_group": "I4/mmm", "property": "Bader charges", "method": {"name": "r²SCAN, with Bader's analysis of the density", "program": "our DFT code", "known_error": "In our tests on over 100 crystals, our DFT code's and VASP's mean charges of an element differed by 0.01 e in the median, and by about 0.3 e at most, in perchlorates, where our DFT code's match a calculation with all the electrons."}, "notes": ["Sites are numbered by element in the order of the structure's list, and are given only where an element's atoms differ by 0.05 e or more.", "A Bader charge is not an oxidation state: in a salt it's usually smaller, and in an alloy it also counts how the atoms share the space.", "Our own script averages the atoms' charges, and gives any maximum of the density on a bond between two like atoms of a non-metal or metalloid to those atoms.", "Electrons between the atoms, as in an electride, count as an atom's unless the density has a maximum there.", "The values leave out spin–orbit coupling."], "values": {"mean_charges_e": {"Ni": -0.29, "Au": -0.59, "Zn": 0.3}, "charges_of_unlike_sites_e": {"Zn1": 0.05, "Zn2": 0.36}, "mean_basin_volumes_Å3": {"Ni": 13.3, "Au": 19.4, "Zn": 12.2}}, "structure": {"cell": {"a": 4.195, "c": 12.856}, "sites": [["Ni", "2a", 0, 0, 0], ["Au", "4e", 0, 0, 0.2419], ["Zn", "2b", 0, 0, 0.5], ["Zn", "8g", 0, 0.5, 0.1131]], "relaxed_in": "r²SCAN", "starting_structure": "a calculated one from the Alexandria database"}, "ground_state": {"method": "r²SCAN", "program": "our DFT code", "energy_above_hull_meV_per_atom": 57, "magnetic_order": "none"}, "run_times": {"this_property": ["Our DFT code, r²SCAN single point with Bader charges (8 atoms, 800 k-points): 26 s on 4 vCPUs (AMD EPYC)."]}}